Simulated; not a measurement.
{"formula": "In2Se2S", "space_group": "C2/m", "property": "point defect", "of": {"defect": "interstitial Se"}, "method": {"name": "r²SCAN+rVV10 supercell at one k-point, searched from several starting structures in PBEsol, corrected for its size, and set against HSE06's band edges", "program": "VASP 6.6.1, with our DFT code for the band edges and the permittivity, and pydefect 0.10.1 for the correction"}, "notes": ["Charges from +4 to −2 were calculated, in a supercell of 50 atoms whose images lie 10.4 Å apart. There, at one mean-value k-point, away from Γ, VASP relaxed 32 defect structures with PBEsol, and then, with r²SCAN+rVV10, the best at each charge that the defect held. A relaxation stops, often at its first step in the second functional, once it is predicted to gain under 4 meV more in the first or 8 meV in the second, and that gain is counted. One that runs out of steps may have up to 50 meV left. The size correction (after Kumagai and Oba) uses a static permittivity of 8.2 to 15.2 by axis.", "Each charge's spin was chosen at a k-point that splits degenerate levels, and in PBEsol unless another came close there, so a higher one may be the true one. Only its likeliest places were calculated, so a lower one may have been missed. Only the nearest neighbours are listed, so longer bonds may be left out.", "The remaining notes are on the crystal's structure and ground state.", "The gap in r²SCAN+rVV10 is typically 20 to 30% too narrow, by our tests."], "caution": "Some of these results are doubtful; see the notes after them.", "structure": {"cell": {"a": 20.118, "b": 3.967, "c": 6.797, "beta": 88.14}, "sites": [["In", "4i", 0.1189, 0, 0.4444], ["In", "4i", 0.3357, 0, -0.0011], ["Se", "4i", 0.1009, 0, 0.8141], ["Se", "4i", 0.4396, 0, 0.7226], ["S", "4i", 0.2209, 0, 0.2099]], "relaxed_in": "r²SCAN+rVV10", "starting_structure": "a calculated one from the Alexandria database"}, "values": {"stable_charges": null, "transition_levels": null, "formation_energy_with_fermi_level_at_valence_band_top_eV": null, "formation_energy_with_fermi_level_in_mid_gap_eV": null}, "ground_state": {"method": "r²SCAN+rVV10", "program": "our DFT code", "energy_above_hull_meV_per_atom": 45, "magnetic_order": "none"}, "notes_on_the_results": {"notes": ["The perfect crystal gains by a distortion that a defect or a carrier set off in another calculation, so it is probably unstable at 0 K, and these numbers are for the undistorted form.", "The band edges are HSE06's, by our DFT code, 2.0 eV apart. Aligned by the mean electrostatic potential, HSE06's valence-band top lies 0.28 eV below r²SCAN+rVV10's, and its conduction-band bottom 0.16 eV above r²SCAN+rVV10's, whose gap is 1.55 eV with the supercell's settings. Unless it is said below, a deep level stays put while those edges move, so its depth changes by that edge's shift.", "The defect's levels aren't settled, since at a charge of +4 the whole cell rearranged. Started from the same rearrangement, the perfect supercell gains nothing that matters in PBEsol, so the rearrangement is the defect's own, and reaches too far for this cell.", "The study goes on without counting those runs of the defect, so none of the numbers below is settled. As the Fermi level rises through the gap, the defect's charge goes from +2 to 0. (+2/0) lies 0.44 eV above the valence-band top and 1.56 eV below the conduction-band bottom. It takes more than one electron at once (negative U), and there the charge +1 lies 0.36 eV higher.", "At a charge of 0, it has 1 S at 2.17 Å. At a charge of +2, it has 2 S at 2.41 to 2.56 Å and 2 Se at 2.68 to 2.71 Å, and 2 Se atoms have moved 1.1 Å towards it.", "Formation energy, not settled: 0.21 eV with the Fermi level in mid-gap (−0.66 eV at the valence-band top and 0.21 eV at the conduction-band bottom), under the conditions of growth that favour the defect most, with a chemical potential, counted from the element at 0 K, of 0.00 eV for Se, in equilibrium with elemental Se. Under the conditions that favour it least, it costs 0.75 eV more. Where the energy is below zero, the defect would form until it had moved the Fermi level. These energies put the crystal 45 meV per atom above its competing phases of other formulas, so it is taken as level with them, which narrows the chemical potentials' range or fixes them.", "At a charge of +2 the defect can capture an electron from the conduction-band bottom, which frees 1.19 eV. Its luminescence isn't settled, since its levels aren't, so these numbers are only for information. The atoms then rearrange, by 36.6 amu^½ Å in mass-weighted distance, and give 1.39 eV to phonons, which is more than that, so it gives off no light. Of that relaxation, 0.08 eV is the correction for the cell's size, mostly for the ions' polarisation beyond it. The motion and its forces are only those within the cell. An atom moves by 1.5 Å or more, so that distance is too long if a like site lies nearer. By the forces that set off that motion, the phonons' mean energy is 8 meV, and so the Huang–Rhys factor is 185. The two states' parabolas cross 0.01 eV up, which is the classical barrier to capture without light. Any error in HSE06's gap passes into these energies. This capture is at the level (+2/+1), 0.80 eV above the valence-band top and 1.19 eV below the conduction-band bottom. That isn't among the levels above, since the state at a charge of +1 misses being stable by 0.36 eV where it comes nearest. In that state, with one unpaired electron and 40% of the atoms' spin on one Se, it has 1 S at 2.17 Å.", "At a charge of +4 at least one starting structure didn't settle, or rearranged the whole cell, and is left out. Not every starting structure settled in the search for a distortion that traps a hole at a charge of −2, so a lower state at a charge of −1 may have been missed.", "These further numbers aren't settled. Another state at a charge of +4 isn't counted, since the whole cell rearranged. If it is counted, then by r²SCAN+rVV10's own states, at +4, +3, +2, +1, 0, −1 and −2, the uncounted state at a charge of +4 misses being stable by 0.17 eV. At a charge of −1 the search for a trapped hole found one that is bound by 1.27 eV, but its level reached the gap's other edge, where this method can't follow it.", "The remaining notes are on the crystal's structure and ground state.", "The crystal's relaxation moved far from the starting structure."], "on_the_method": {"known_error": "This sort of defect wasn't checked systematically, but donors' levels deeper than 0.1 eV were 0.4 eV from measured ones on average, and anion vacancies' 0.6 eV; formation energies were 0.5 eV off for Schottky and Frenkel pairs, nearly all in halides, and a like calculation of neutral oxygen vacancies was 0.8 eV off."}}, "run_times": {"this_property": ["Our DFT code, r²SCAN single point, 2 runs (10 atoms): 8 s (36 k-points) and 16 s (144 k-points) on 4 vCPUs (AMD EPYC).", "Our DFT code, r²SCAN single point with band energies (10 atoms, 36 k-points, bands at 99 k-points): 9 s on 16 vCPUs (AMD EPYC).", "Our DFT code, r²SCAN single point with band energies, 2 runs (10 atoms, 36 k-points): 8 s (bands at 15 k-points) and 17 s (bands at 59 k-points) on 4 vCPUs (AMD EPYC).", "Our DFT code, HSE06 single point with band energies (10 atoms, 36 k-points, bands at 6 k-points): 94 s on 16 vCPUs (Intel Xeon).", "Our DFT code, r²SCAN single point with band energies (10 atoms, 100 k-points, bands at 4 k-points): 13 s on 4 vCPUs (Intel Xeon).", "Our DFT code, r²SCAN DFPT Γ-point phonons, permittivity and Born charges with their ground state (10 atoms, 60 k-points, 240-point k-mesh for the density and further k-points of its own for the field's response): 96 s on 16 vCPUs (Intel Xeon).", "pydefect, finite-size charge corrections, 36 runs: 2 to 3 s each on 4 vCPUs (AMD EPYC), summing to 98 s.", "Its runs, timed or not, include those on the perfect crystal, and any on an element, but not those behind its hull of competing phases."]}}